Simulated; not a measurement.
{"formula": "ZnMnSnO4", "space_group": "Imma", "property": "band gap and magnetic moments under pressure", "method": {"name": "r²SCAN+U (U = 1.7 eV on Mn), from cells of slightly less and more volume with the shape and atoms relaxed, at 0 K", "program": "dft", "known_error": "In our tests of r²SCAN on nine mostly stiff crystals without moments, the gap's dE/d ln V was on average 1.0 eV from the measured one and its dE/dP 7 meV per GPa, though a soft crystal's error per GPa can be many times that, and those tests say nothing of a magnet's slopes."}, "notes": ["The slopes leave out spin–orbit coupling, which can change them.", "The remaining notes are on the crystal's structure and ground state.", "In our tests on oxides of divalent Mn or Ni, the gap in r²SCAN with a U was mostly too narrow, by up to 1.8 eV.", "r²SCAN+U can choose the wrong magnetic order, or give one to a crystal that really has none."], "caution": "Some of these results are doubtful; see the notes after them.", "values": {"gap_slope_with_pressure_meV_per_GPa": 5.1, "gap_slope_with_log_volume_eV": -0.77, "least_direct_gap_slope_with_log_volume_eV": -0.74, "log_moment_slope_with_log_volume": 0.08, "hydrostatic_bulk_modulus_GPa": 150}, "structure": {"cell": {"a": 6.055, "b": 6.308, "c": 8.841}, "sites": [["Zn", "4e", 0, 0.25, 0.6431], ["Mn", "4c", 0.25, 0.25, 0.25], ["Sn", "4a", 0, 0, 0], ["O", "8h", 0, 0.0086, 0.2305], ["O", "8i", 0.2322, 0.25, 0.9992]], "relaxed_in": "r²SCAN+U (U = 1.7 eV on Mn)", "starting_structure": "a calculated one from the Alexandria database"}, "ground_state": {"method": "r²SCAN+U", "program": "dft", "energy_above_hull_meV_per_atom": 26, "band_gap_eV": 0.17, "band_gap_with_spin_orbit_eV": 0.17, "magnetic_order": "antiferromagnetic"}, "notes_on_the_results": {"notes": ["With 1% less and more volume (steps of 0.01 in ln V), and the shape and atoms relaxed, in the same magnetic order, the pressure changes by +1.54 and −1.47 GPa, which is a bulk modulus of 150 GPa. Each 1% of volume changes a by 0.45%, b by 0.24% and c by 0.31%.", "The r²SCAN+U gap changes by +8 meV when squeezed and by −7 meV when stretched, so dE/d ln V is −0.77 eV and dE/dP is 5.1 meV per GPa.", "The least direct gap changes by +8 meV when squeezed and by −7 meV when stretched, so its dE/d ln V is −0.74 eV and its dE/dP is 5.0 meV per GPa.", "The integral of the spin density's size, which is 0.69 μB per atom, changes by −0.08% when squeezed and by +0.08% when stretched, so d ln m/d ln V is 0.08.", "A slope of under 1 eV in the volume is within the method's error, so even its sign is unsure.", "The remaining notes are on the crystal's structure and ground state.", "The crystal lies 26 meV per atom above another structure of this formula, one from OQMD in space group P4_122."]}, "run_times": {"this_property": ["r²SCAN+U relaxation in a fixed cell, 6 runs (28 atoms, 120 k-points, spin-polarised): from 31 s (1 step) to 61 s (5 steps) on 16 vCPUs (AMD EPYC), summing to 4.9 min.", "r²SCAN+U single point with band energies, 3 runs (28 atoms, 120 k-points, bands at 103 k-points, spin-polarised): 40 to 50 s each on 16 vCPUs (AMD EPYC), summing to 2.2 min.", "Together these used 1.9 vCPU-hours."]}}